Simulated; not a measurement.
{"formula": "C12H12I2N2Zn", "space_group": "C2/c", "property": "refractive index and optical absorption", "method": {"name": "r²SCAN+rVV10 by independent particles, moved to HSE06's gap, without excitons, local fields, phonons or spin–orbit coupling", "program": "dft", "known_error": "In our tests on three crystals of molecules or rare-gas atoms the refractive index was 6 to 9% too high, partly because their relaxed cells are denser than the measured ones."}, "notes": ["Local fields, which are strong in a molecule or a molecular ion, would lower the index most along its bonds, and can halve the birefringence. If p, d or f levels of I form a band edge, spin–orbit coupling mixes them, which can brighten a weak or forbidden transition, though not one that parity forbids, and can shrink the spread between polarisations.", "The onsets rest on HSE06's gap, which is too narrow in such crystals, and leave out excitons, which lower a real edge and so take back much of that error, or reverse it. In our two tests, that gap lay 0.3 and 0.4 eV above the measured edge of absorption.", "The remaining notes are on the crystal's structure and ground state.", "In a crystal of molecules, the gap in r²SCAN+rVV10 was typically 35 to 45% narrower than by G₀W₀ in our tests.", "With spin–orbit coupling a gap in r²SCAN+rVV10 is usually too narrow, so it needn't be nearer the real one than the gap without."], "caution": "Some of these results are doubtful; see the notes after them.", "structure": {"cell": {"a": 12.77, "b": 8.18, "c": 13.849, "beta": 104.96}, "sites": [["N", "8f", 0.0498, 0.0878, 0.3472], ["H", "8f", 0.0463, 0.3212, 0.8218], ["H", "8f", 0.041, 0.334, 0.474], ["H", "8f", 0.1443, 0.299, 1.0012], ["H", "8f", 0.1685, 0.3415, 0.4485], ["H", "8f", 0.1571, 0.2686, 0.5664], ["H", "8f", 0.179, 0.0249, 0.08], ["Zn", "4e", 0, 0.2755, 0.25], ["C", "8f", 0.0291, 0.0601, 0.8035], ["C", "8f", 0.0622, 0.2028, 0.8572], ["C", "8f", 0.1019, 0.1018, 0.4442], ["C", "8f", 0.1186, 0.2702, 0.4865], ["C", "8f", 0.1174, 0.19, 0.9571], ["C", "8f", 0.1371, 0.0373, 0.0015], ["I", "8f", 0.1631, 0.4271, 0.2189]], "relaxed_in": "r²SCAN+rVV10", "starting_structure": "a measured one from the Crystallography Open Database"}, "values": {"refractive_index_at_long_wavelengths": 1.87, "electronic_permittivity": 3.5, "refractive_index_at_589_nm": 1.94, "refractive_index_at_589_nm_by_polarisation": {"at 16° from a": 1.75, "along b": 1.98, "at 31° from c": 2.08}, "birefringence_at_long_wavelengths": 0.265, "birefringence_at_589_nm": 0.329, "abbe_number": 16, "onset_of_direct_absorption_at_1_per_μm_eV": 3.35, "onset_above_band_gap_eV": 0.04, "onset_of_direct_absorption_at_10_per_μm_eV": 4.04, "direct_absorption_at_589_nm_per_μm": 0, "efficiency_of_an_ideal_solar_cell_0.5_μm_thick_by_direct_absorption_percent": 1.9}, "ground_state": {"method": "r²SCAN+rVV10", "program": "dft", "energy_above_hull_meV_per_atom": 138, "magnetic_order": "none"}, "notes_on_the_results": {"notes": ["Every transition is moved up by 0.76 eV, which makes the least direct gap 3.33 eV, as in HSE06. That is also its band gap, to within 0.02 eV.", "The transition across r²SCAN+rVV10's least direct gap, at Γ, is weak: its Kane energy 2|p|²/m is 0.05 eV, as a mean over polarisations. Several states lie at each end, and the Kane energy is summed over those at one end. The first transition at that point whose mean Kane energy is 1 eV or more lies 0.92 eV higher.", "Some polarisation reaches 1 per μm at 3.33 eV, and at 3.45 eV all of them do, a spread of 0.12 eV. The first polarisation lies nearly perpendicular to the bc plane and the last at 3° from c, 87° apart.", "Up to 10 eV, the mean ε₂, smoothed by 0.1 eV, has peaks of 3.9 at 4.3 eV, 4.5 at 6.4 eV, 3.9 at 7.1 eV and 3.3 at 8.2 eV.", "Spin–orbit coupling, which is left out, narrows the least direct gap by 0.22 eV, and may move the onsets by as much.", "The remaining notes are on the crystal's structure and ground state.", "Its volume ends 7% smaller than in the measured structure from which it began. The calculation leaves out thermal and zero-point expansion."]}, "run_times": {"this_property": ["HSE06 single point with band energies (58 atoms, 18 k-points, bands at 5 k-points): 63 s on 32 vCPUs (Intel Xeon).", "r²SCAN+rVV10 single point with independent-particle optics (58 atoms, 30 k-points, 273 bands, k·p interpolation between the k-points): 45 s on 16 vCPUs (AMD EPYC).", "r²SCAN+rVV10 single point with independent-particle optics (58 atoms, 30 k-points, 1 k-point for the optics, 86 empty bands): 31 s on 16 vCPUs (AMD EPYC).", "Together these used 54 vCPU-minutes."]}}